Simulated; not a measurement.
{"formula": "TlPbI3", "space_group": "Cmcm", "property": "relaxed structure and ground state", "method": {"name": "PBEsol", "program": "VASP 6.6.1", "in_general": "The crystal is relaxed with density functional theory in VASP, a plane-wave PAW code, using PBEsol, a GGA functional, with spin. DFT starts from a learned potential's guess (PET-MAD or PET-OMat) where that lies near the starting structure, and from the starting structure too where the guess goes far. A few collinear magnetic orders are tried wherever a moment survives, and the relaxation keeps the starting symmetry unless such an order lowers it. All this is at 0 K, for perfectly ordered crystals, without zero-point energy, spin–orbit coupling, a Hubbard U or long-range dispersion forces. VASP gives the energies, forces and stresses, and our own optimiser moves the atoms and the cell, with the stress corrected for the finite cutoff.", "caveats": ["Spin–orbit coupling, which is left out, may narrow this gap. In our tests on 186 insulators with lead, pooled over methods from PBE and r²SCAN to hybrids and G₀W₀, it took 0.3 eV off the gap in the median, and up to 1.4."]}, "values": {"volume_Å3_per_atom": 39.64, "density_g_per_cm3": 6.64, "formation_energy_eV_per_atom": -0.598, "band_gap_eV": 1.96, "least_direct_gap_eV": 1.96, "magnetic_order": "none"}, "structure": {"cell": {"a": 4.568, "b": 14.868, "c": 11.673}, "sites": [["Tl", "4c", 0, 0.2464, 0.25], ["Pb", "4a", 0, 0, 0], ["I", "4c", 0, 0.9163, 0.25], ["I", "8f", 0, 0.3554, 0.5579]], "relaxed_in": "PBEsol", "starting_structure": "a measured one from the Crystallography Open Database", "before_relaxation": {"space_group": "Cmcm", "cell": {"a": 4.625, "b": 14.885, "c": 11.857}, "sites": [["Tl", "4c", 0, 0.2489, 0.25], ["Pb", "4a", 0, 0, 0], ["I", "4c", 0, 0.9224, 0.25], ["I", "8f", 0, 0.3564, 0.5565]]}}, "measured": ["Measured at an unlisted temperature: a = 4.625 Å, b = 14.885 Å and c = 11.857 Å (Zeitschrift für Naturforschung B 32, 975, 1977; COD 7221381). The relaxed volume is 2.9% smaller. In the measured cell, the relaxed fractional coordinates put every atom within 0.10 Å of its measured place."], "notes_on_the_results": {"notes": ["Relaxed TlPbI₃: space group Cmcm, 10 atoms in the primitive cell, 39.64 Å³ per atom, 6.64 g/cm³", "Neighbours: Tl has 8 I (2 at 3.41, 4 at 3.54 and 2 at 3.94 Å). Pb has 6 I (2 at 3.17 and 4 at 3.21 Å) [PbI₆ octahedron, angles 86 to 94°]. I1 has 2 Pb at 3.17 Å and 2 Tl at 3.41 Å. I2 has 2 Pb at 3.21 Å (91° apart) and 3 Tl (2 at 3.54 and 1 at 3.94 Å).", "Formation energy: −0.598 eV per atom, from hcp Tl (space group P6_3/mmc), fcc Pb (space group Fm-3m) and solid I₂ (space group Cmce).", "Magnetism: no moments survive from a start with parallel spins.", "Band gap (PBEsol): 1.96 eV, direct, at the zone-boundary point k = (0, 1, 0). Spin–orbit coupling, which is left out, may narrow this gap. In our tests on 186 insulators with lead, pooled over methods from PBE and r²SCAN to hybrids and G₀W₀, it took 0.3 eV off the gap in the median, and up to 1.4. Here k is in the reciprocal axes of the conventional cell."]}, "run_times": {"this_calculation": ["VASP, PBEsol single point (10 atoms, 12 k-points, spin-polarised, light settings): 1.9 min on 16 vCPUs (AMD EPYC).", "The learned potential PET-OMat, finite-difference Hessian to precondition DFT's relaxation, 2 runs (10 atoms): 9 s each on 4 vCPUs (Intel Xeon).", "VASP, PBEsol relaxation, 2 runs (10 atoms): 2.5 min (81 k-points, 3 steps) and 3.6 min (12 k-points, 5 steps) on 16 vCPUs.", "VASP, PBEsol single point with band energies (10 atoms, 24 k-points, bands at 55 k-points): 88 s on 16 vCPUs (AMD EPYC).", "Together these used 2.5 vCPU-hours."]}}